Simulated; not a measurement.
{"formula": "RbF", "space_group": "Fm-3m", "property": "a first look at the mean thermal expansion and, from orthorhombic up, each axis's", "method": {"name": "quasi-harmonic phonons in a learned potential, starting from the crystal as relaxed in r²SCAN", "program": "the learned potential PET-OMAD", "settings": {"potential": "PET-OMAD"}, "run_in": "PET-OMAD", "by_quantity": ["bulk modulus: PET-OMAD, Reuss's bound at 300 K, on a structure that the potential relaxed and DFT didn't", "Grüneisen parameter, linear thermal expansion: PET-OMAD, quasi-harmonic to first order, on a structure that the potential relaxed and DFT didn't, at 300 K", "heat capacity: PET-OMAD, quasi-harmonic to first order, at constant pressure, on a structure that the potential relaxed and DFT didn't, at 300 K"], "in_general": "The potential, not DFT, relaxes the crystal, whose phonons are calculated with it pulled and pushed. Grüneisen's relation gives the expansion, at the volume of 0 K. A potential's phonons can change erratically with strain. Which axis expands most is often wrong. The potential gives the forces and stresses. Our own scripts relax the crystal and take its compliance and force constants by finite differences, phonopy interpolates those, and the scripts sum over the modes.", "caveats": ["This first-order formula was chosen here over the full quasi-harmonic one because it matched measured expansions better, and this crystal may have been among those compared."]}, "structure": {"cell": {"a": 5.636}, "sites": [["Rb", "4a", 0, 0, 0], ["F", "4b", 0.5, 0.5, 0.5]], "relaxed_in": "r²SCAN", "starting_structure": "a measured one from the Crystallography Open Database"}, "values": {"mean_linear_thermal_expansion_at_300_K_by_a_learned_potential_in_10⁻⁶/K": 38.1, "mean_linear_thermal_expansion_from_300_to_1000_K_by_a_learned_potential_in_10⁻⁶/K": null, "mean_Grüneisen_parameter_at_300_K_by_a_learned_potential": 1.71, "thermal_pressure_coefficient_at_300_K_by_a_learned_potential_in_MPa/K": 3.06, "Reuss_bulk_modulus_at_300_K_by_a_learned_potential_in_GPa": "22.9 (and 28.5 at 0 K without vibrations)", "heat_capacity_at_constant_pressure_at_300_K_by_a_learned_potential_in_J/(K·mol_of_atoms)": 25.5, "thermal_expansion_along_a_at_300_K_by_a_learned_potential_in_10⁻⁶/K": 38.1, "thermal_expansion_along_b_at_300_K_by_a_learned_potential_in_10⁻⁶/K": 38.1, "thermal_expansion_along_c_at_300_K_by_a_learned_potential_in_10⁻⁶/K": 38.1}, "notes_on_the_results": {"notes": ["Thermal expansion, quasi-harmonic to first order, in the learned potential PET-OMAD, which learned PBEsol. The potential itself relaxed the crystal, to 22.09 Å³ per atom, and every value here is for that structure, which DFT didn't relax. The phonons are on a dense mesh, with the crystal pulled and pushed a little. It leaves out electrons, spins, defects, melting and other changes of phase, and any anharmonicity beyond the modes' shift with strain.", "At 300 K the mean linear coefficient is 38.1 × 10⁻⁶/K. The mean coefficient is 29.0 at 100 K, 36.3 at 200 K, 38.7 at 400 K and 39.0 at 500 K. By 700 K its mean length has changed by over 1.7%, beyond which this first-order theory isn't trusted. At face value, and if the crystal stays solid, it gives an average of 39.1 from 300 to 1000 K, which isn't counted as a result. The modes and the stiffness are kept as at 0 K, so a real crystal's coefficient usually rises further when hot.", "At 300 K the coefficient is the mean Grüneisen parameter, 1.71, times the heat capacity, 1.79 J/(K cm³), over three times the bulk modulus, 26.8 GPa by Reuss's bound, all at the volume that zero-point motion gives at 0 K. The first two multiply to the thermal pressure coefficient, by which the pressure rises at fixed volume: 3.06 MPa/K.", "The lower half of the modes, at 73 cm⁻¹ on average and with 94% of their kinetic energy on Rb, have a Grüneisen parameter of 1.31, and add 14.9 × 10⁻⁶/K to the mean coefficient. For the upper half (176 cm⁻¹, 94% on F) those are 2.14 and 23.2.", "Zero-point motion changes the static crystal's volume by +1.11%, and warming to 300 K by a further +2.59%. That takes the bulk modulus from the static crystal's 28.5 GPa to 22.9. The heat capacity at 300 K is 24.1 J/(K·mol of atoms) at constant volume, and 25.5 at constant pressure."]}, "run_times": {"this_calculation": ["The learned potential PET-OMAD, relaxation (2 atoms): 10 s on 4 vCPUs (AMD EPYC).", "The learned potential PET-OMAD, relaxation, and quasi-harmonic phonons in supercells (2-atom unit cell): 31 s on 4 vCPUs (AMD EPYC).", "Together these used 2.7 vCPU-minutes."]}}